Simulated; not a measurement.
{"formula": "Cr2C", "space_group": "Pbcn", "property": "magnetic moments under pressure", "method": {"name": "r²SCAN, from cells of slightly less and more volume with the shape and atoms relaxed, at 0 K", "program": "dft", "known_error": "In our tests of r²SCAN on three strongly magnetic metals, the net moment's fall with pressure was within 12% of the measured one in two of them, but three times too small in YFe₂, and in 29 crystals whose d ln m/d ln V was 1 or more, another meta-GGA found no magnetic order in half, and typically differed by a factor of two in the rest."}, "notes": ["r²SCAN can give V, Cr or Mn moments that are too large, or that the real metal lacks, and may then make it far too soft. In one test, on ten metals in which a third or more of the atoms were of those elements and had at least 1 μB, three bulk moduli were 24 to 43% below the measured ones, and the rest within 18%.", "The remaining notes are on the crystal's structure and ground state.", "r²SCAN puts the magnetic metals Cr, Fe and Co too low in energy beside many of their compounds, so one that has been made can seem unstable, most of all where that element is among its competing phases.", "r²SCAN can give a metal moments that are too large, or that the real one lacks, and can choose the wrong order."], "caution": "The crystal's structure or ground state is in some doubt; see the notes after the results.", "structure": {"cell": {"a": 4.524, "b": 5.611, "c": 4.99}, "sites": [["Cr", "8d", 0.2381, 0.103, 0.0741], ["C", "4c", 0, 0.3558, 0.25]], "relaxed_in": "r²SCAN", "starting_structure": "a calculated one from the Alexandria database"}, "values": {"log_moment_slope_with_log_volume": 2.53, "hydrostatic_bulk_modulus_GPa": 141}, "ground_state": {"method": "r²SCAN", "program": "dft", "energy_above_hull_meV_per_atom": 5, "magnetic_order": "antiferromagnetic"}, "notes_on_the_results": {"notes": ["With 2% less and more volume (steps of 0.02 in ln V), and the shape and atoms relaxed, in the same magnetic order, the pressure changes by +2.92 and −2.71 GPa, which is a bulk modulus of 141 GPa. Each 1% of volume changes a by 0.39%, b by 0.30% and c by 0.31%.", "The integral of the spin density's size, which is 1.61 μB per atom, changes by −5.24% when squeezed and by +4.88% when stretched, so d ln m/d ln V is 2.53.", "The remaining notes are on the crystal's structure and ground state.", "Learned potentials relaxed some other structures of this formula and put them higher, and DFT didn't calculate them, so one may still be lower."]}, "run_times": {"this_property": ["r²SCAN relaxation in a fixed cell, 6 runs (12 atoms, 672 k-points, spin-polarised): from 31 s (2 steps) to 49 s (4 steps) on 16 vCPUs (AMD EPYC), summing to 4.2 min."]}}